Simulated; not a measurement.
{"formula": "MnRh3Zn3", "space_group": "R-3m", "property": "orbital make-up of the electronic states", "method": {"name": "r²SCAN, with Löwdin's projections of the states", "program": "our DFT code", "known_error": "In our tests on 61 crystals, our DFT code and VASP agreed within 0.05 eV on a centre and 1 point on a share nine times in ten, but another choice of orbitals often changes a share by 10 to 60% of itself, and typically moves a centre by 0.1 eV, or by 0.3 for an early metal's d and 0.7 for a metal's p."}, "notes": ["Our DFT code projects the states on free atoms' orbitals, made orthogonal by Löwdin's method, and our own script averages over energy, so counts and shares are approximate.", "A shell's centre is the mean energy of the middle 80% of its filled states, over all its element's atoms, and its marks are the means around their 10% and 90% points. Its count includes its share of the bonds, so a formally empty shell has one too.", "In our tests against measurement (in arXiv:1505.05245 and arXiv:2007.11150), r²SCAN put the d states of Zn and Cd 1.6 to 3.2 eV too high.", "Energies are from the Fermi level, and states are counted down to −12 eV, or −17 for Zn 3d. A shell may have gaps between its marks, so its centre is a mean and needn't be a level. Weight in a distant band can pull a mark far out, and the centre too.", "Densities of states are of both spins, and are converged to about 5%, except beside narrow peaks and in dips. Those at the Fermi level are averaged over about 0.1 eV, so beside a steep edge they take in its tail.", "The rest of the states lies in shells that aren't named, such as most elements' outer s, or in no orbital, as between the atoms. Most metals' empty p shells aren't projected on, so their neighbours' counts and shares take in part of that weight.", "The remaining notes are on the crystal's structure and ground state.", "r²SCAN can give a metal moments that are too large, or that the real one lacks, and can choose the wrong order."], "values": {"filled_shells": {"Mn 3d": {"electrons_per_atom": 5.4, "centre_eV": -3.04, "lower_mark_eV": -4.6, "upper_mark_eV": -1.2}, "Rh 4d": {"electrons_per_atom": 8.7, "centre_eV": -2.18, "lower_mark_eV": -4.6, "upper_mark_eV": -0.7}, "Zn 3d": {"electrons_per_atom": 10.0, "centre_eV": -6.83, "lower_mark_eV": -7.2, "upper_mark_eV": -6.1}}, "states_at_the_fermi_level_per_eV_per_atom": 0.35, "mean_states_per_eV_per_atom_in_ranges_from_the_fermi_level": {"−1.5 to 0 eV": 1.09, "−0.3 to 0 eV": 0.41, "0 to 0.3 eV": 0.33, "0 to 1.5 eV": 0.34}, "shares_at_the_fermi_level_percent": {"Rh 4d": 58, "Mn 3d": 12, "Zn 3d": 1, "the rest": 29}, "states_at_the_fermi_level_per_eV_per_atom_of_its_element": {"Mn 3d": 0.28, "Rh 4d": 0.47, "Zn 3d": 0.011}}, "structure": {"cell": {"a": 8.414, "c": 5.102}, "sites": [["Mn", "3a", 0, 0, 0], ["Rh", "9d", 0.5, 0, 0.5], ["Zn", "9e", 0.5, 0, 0]], "relaxed_in": "r²SCAN", "starting_structure": "a calculated one from the Alexandria database"}, "ground_state": {"method": "r²SCAN", "program": "our DFT code", "energy_above_hull_meV_per_atom": 66, "magnetic_order": "ferromagnetic"}, "notes_on_the_results": {"notes": ["Within 1.5 eV of the Fermi level the density of states, per eV and atom and averaged over about 0.1 eV, is highest (1.75) at −1.30 eV. Within 1.5 eV of the Fermi level it is lowest (0.20) at +0.65 eV."]}, "run_times": {"this_property": ["Our DFT code, r²SCAN single point with density of states (7 atoms, 9×9×9 k-mesh, 16×16×16 k-mesh for the density of states, spin-polarised): 38 s on 16 vCPUs (Intel Xeon)."]}}